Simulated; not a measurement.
{"formula": "EuYSi4N7", "space_group": "P6_3mc", "property": "refractive index and optical absorption", "method": {"name": "r²SCAN by independent particles, moved to HSE06's gap, without excitons, local fields, phonons or spin–orbit coupling", "program": "dft", "known_error": "We have no test on magnets, and in our tests on 54 other crystals with direct gaps over 1.2 eV, it missed the refractive index measured below the gap by 3% on average."}, "notes": ["The onsets share the error of HSE06's gap. In our tests on three rock-salt chalcogenides of divalent europium, HSE06's gap was 1 to 1.5 eV narrower than the measured one, and we have no test on its other compounds.", "The remaining notes are on the crystal's structure and ground state.", "r²SCAN can make the volume of a compound of divalent Eu 5% too small.", "r²SCAN puts europium's filled 4f states too high, so the real gap may be much wider than r²SCAN's.", "r²SCAN can choose the wrong magnetic order, or give one to a crystal that really has none."], "caution": "Some of these results are doubtful; see the notes after them.", "structure": {"cell": {"a": 6.009, "c": 9.809}, "sites": [["Eu", "2b", "1/3", "2/3", 0], ["Y", "2b", "1/3", "2/3", 0.3672], ["Si", "2a", 0, 0, 0.4431], ["Si", "6c", 0.1736, 0.8264, 0.6764], ["N", "2a", 0, 0, 0.2526], ["N", "6c", 0.1527, 0.8473, 0.5037], ["N", "6c", 0.4886, 0.5114, 0.7276]], "relaxed_in": "r²SCAN", "starting_structure": "a calculated one from the Materials Project"}, "values": {"refractive_index_at_long_wavelengths": 2.11, "electronic_permittivity": 4.47, "refractive_index_at_589_nm": 2.17, "refractive_index_at_589_nm_by_polarisation": {"across c": 2.16, "along c": 2.18}, "birefringence_at_long_wavelengths": 0.013, "birefringence_at_589_nm": 0.02, "abbe_number": 22, "onset_of_direct_absorption_at_1_per_μm_eV": 2.91, "onset_above_band_gap_eV": 0.13, "onset_of_direct_absorption_at_10_per_μm_eV": 4.29, "direct_absorption_at_589_nm_per_μm": 0, "efficiency_of_an_ideal_solar_cell_0.5_μm_thick_by_direct_absorption_percent": 5.4}, "ground_state": {"method": "r²SCAN", "program": "dft", "energy_above_hull_meV_per_atom": 6, "magnetic_order": "ferromagnetic", "kind_of_order_is_decided_in_this_method": false}, "notes_on_the_results": {"notes": ["Every transition is moved up by 1.81 eV, which makes the least direct gap 2.78 eV, as in HSE06. That is also its band gap.", "The transition across r²SCAN's least direct gap, at Γ, is forbidden or nearly so: its Kane energy 2|p|²/m is under 0.01 eV. The first transition at that point whose mean Kane energy is 1 eV or more lies 3.02 eV higher.", "Some polarisation reaches 1 per μm at 2.86 eV, and at 2.99 eV all of them do, a spread of 0.14 eV. By axis, it is first reached at 2.99 eV across c and 2.86 eV along c.", "Up to 10 eV, the mean ε₂, smoothed, has a peak of 0.96 at 4.3 eV.", "Sunlight (AM1.5G) offers 3.3 mA/cm² above the band gap of 2.78 eV, of which a film 500 nm thick on a mirror, with no reflection at its front, absorbs 2.4. With only the radiative loss of a perfect absorber with that gap, a film's efficiency would be 5.4%. That is as uncertain as the absorption near the edge.", "The shift exceeds the gap that it corrects, so the strength of the absorption near the edge is uncertain. Where that absorption is strong, the index is uncertain too, even at long wavelengths. In a magnet one shift for all transitions is crude, and those within an ion's own shell, which colour many such crystals, are missing. r²SCAN misplaces the f levels of Eu, so the transitions from or to them are unreliable.", "The remaining notes are on the crystal's structure and ground state.", "The magnetic order is undecided, since the lowest states are too close to rank with confidence.", "The gap depends on the order: in r²SCAN and on the same k-points, another state, with opposed spins and no net moment, has a gap that is 0.07 eV wider."]}, "run_times": {"this_property": ["HSE06 single point with band energies (26 atoms, 48 k-points, bands at 4 k-points, spin-polarised): 99 s on 16 vCPUs (AMD EPYC).", "r²SCAN single point with independent-particle optics, 2 runs (26 atoms, 144 k-points, spin-polarised): 38 s (1 k-point for the optics, 67 empty bands) and 8.1 min (104 empty bands) on 16 vCPUs (AMD EPYC).", "Together these used 2.8 vCPU-hours."]}}